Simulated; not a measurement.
{"formula": "CaGeTe2", "space_group": "P4/mmm", "property": "spin–orbit splittings at the band edges", "method": {"name": "r²SCAN with spin–orbit coupling", "program": "dft", "known_error": "In our tests on 11 semiconductors with no atom heavier than tellurium, r²SCAN's split-off energies were typically 5% under the measured ones (in Carrier and Wei, arXiv:cond-mat/0403409), while its gaps are usually too narrow, and its spin splittings have had only one test against measurement (Sakano et al., arXiv:1205.3005)."}, "notes": ["The bands, and so the gap, were made self-consistent with spin–orbit coupling, with no atom moved.", "The crystal has an inversion, which with time reversal keeps every level twofold, so no band's spins are split.", "The remaining notes are on the crystal's structure and ground state.", "Without spin–orbit coupling, a narrow gap in r²SCAN+rVV10 of a compound of Sb, Te, Hg or Tl can be too wide as well as too narrow.", "With spin–orbit coupling a gap in r²SCAN+rVV10 is usually too narrow, so it needn't be nearer the real one than the gap without."], "caution": "The crystal's structure or ground state is in some doubt; see the notes after the results.", "values": {"r²SCAN_gap_without_the_coupling_eV": 0.74, "r²SCAN_gap_with_the_coupling_eV": 0.64, "valence_top_at": "R", "conduction_bottom_at": "R", "valence_spin_splitting_meV": 0, "valence_spin_splitting_coefficient_α_eV_Å": 0, "conduction_split_off_energy_eV": 0.19, "conduction_spin_splitting_meV": 0, "conduction_spin_splitting_coefficient_α_eV_Å": 0}, "structure": {"cell": {"a": 4.356, "c": 6.191}, "sites": [["Ca", "1a", 0, 0, 0], ["Ge", "1d", 0.5, 0.5, 0.5], ["Te", "1b", 0, 0, 0.5], ["Te", "1c", 0.5, 0.5, 0]], "relaxed_in": "r²SCAN+rVV10", "starting_structure": "a calculated one from the Open Quantum Materials Database"}, "ground_state": {"method": "r²SCAN+rVV10", "program": "dft", "energy_above_hull_meV_per_atom": 82, "magnetic_order": "none"}, "notes_on_the_results": {"notes": ["Without the coupling, the conduction edge at R has three levels within 237 meV. With it, the second pair of levels there lies 175 meV higher than the first, and the third 314 meV higher. That fits one threefold level which the crystal field has split, with a split-off energy of 185 meV, though the levels' orbitals weren't examined.", "Without the coupling, the valence edge isn't a threefold level that lies clear of the other bands, so it gets no split-off energy.", "The remaining notes are on the crystal's structure and ground state.", "Another structure of this formula, one from Alexandria in space group Pm, lies 35 meV per atom below the crystal."]}, "run_times": {"this_property": ["r²SCAN single point, 2 runs (4 atoms): 7 s (72 k-points) and 12 s (288 k-points) on 4 vCPUs (Intel Xeon).", "r²SCAN single point with band energies, 2 runs (4 atoms, 245 k-points): 9 s (bands at 27 k-points) and 13 s (bands at 100 k-points) on 4 vCPUs (Intel Xeon).", "r²SCAN+SOC single point with band energies (4 atoms, 108 k-points, with a search for the band edges over many further k-points): 8 s on 16 vCPUs (Intel Xeon).", "Together these used 4.9 vCPU-minutes."]}}